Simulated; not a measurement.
{"formula": "CuMgO2", "space_group": "I4_1/amd", "property": "orbital make-up of the electronic states", "method": {"name": "r²SCAN+U (U = 3 eV on Cu), with Löwdin's projections of the states", "program": "our DFT code", "known_error": "In our tests on eleven compounds of Cr to Ni, VASP's U, which acts on other orbitals than our DFT code's, gave the d states 1 to 9 points more of the valence edge, in one made the lowest empty state another band's, and moved the d states' centre up by up to 0.4 eV and the anion's p down by up to 0.6 in the five where those were compared, while another choice of orbitals often changes a share by 10 to 60% of itself."}, "notes": ["Our DFT code projects the states on free atoms' orbitals, made orthogonal by Löwdin's method, and our own script averages over energy, so counts and shares are approximate.", "A shell's centre is the mean energy of the middle 80% of its filled states, over all its element's atoms, and its marks are the means around their 10% and 90% points. Its count includes its share of the bonds, so a formally empty shell has one too.", "What a shell has below the lowest energy that is counted, as in the 2s bands of N, O and F, is left out, so its count can be short.", "Energies are from the valence-band top, and states are counted down to −12 eV. A shell may have gaps between its marks, so its centre is a mean and needn't be a level. Weight in a distant band can pull a mark far out, and the centre too.", "The U lowers the filled states of the shell that it acts on and raises the empty ones, so these figures depend on its size.", "The shares of the highest filled and the lowest empty state are means over any states that are degenerate with them. Those within 0.3 eV can differ, since a flatter band nearby can outweigh that state.", "The rest of the states lies in shells that aren't named, such as most elements' outer s, or in no orbital, as between the atoms. Most metals' empty p shells aren't projected on, so their neighbours' counts and shares take in part of that weight.", "The remaining notes are on the crystal's structure and ground state.", "In our tests on ten oxides and oxychlorides of divalent Cu, the gap in r²SCAN with a U missed measured ones by 0.4 eV on average, and was from 1.0 too narrow to 0.4 too wide.", "r²SCAN+U can choose the wrong magnetic order, or give one to a crystal that really has none."], "caution": "The crystal's structure or ground state is in some doubt; see the notes after the results.", "structure": {"origin_choice": 2, "cell": {"a": 4.028, "c": 9.375}, "sites": [["Cu", "4a", 0, 0.75, 0.125], ["Mg", "4b", 0, 0.25, 0.375], ["O", "8e", 0, 0.25, 0.1412]], "relaxed_in": "r²SCAN+U (U = 3 eV on Cu)", "starting_structure": "a calculated one from the Alexandria database"}, "values": {"filled_shells": {"Cu 3d": {"electrons_per_atom": 9.3, "centre_eV": -3.35, "lower_mark_eV": -5.3, "upper_mark_eV": -1.3}, "O 2p": {"electrons_per_atom": 5.4, "centre_eV": -2.54, "lower_mark_eV": -5.2, "upper_mark_eV": -0.6}}, "shares_within_0.3_eV_of_the_valence_band_top_percent": {"O 2p": 70, "Cu 3d": 26, "the rest": 3}, "shares_within_0.3_eV_of_the_conduction_band_bottom_percent": {"Cu 3d": 67, "O 2p": 23, "the rest": 10}, "shares_of_the_highest_filled_state_percent": {"O 2p": 74, "Cu 3d": 23, "the rest": 3}, "shares_of_the_lowest_empty_state_percent": {"Cu 3d": 67, "O 2p": 20, "the rest": 12}}, "ground_state": {"method": "r²SCAN+U", "program": "our DFT code", "energy_above_hull_meV_per_atom": 49, "magnetic_order": "antiferromagnetic"}, "notes_on_the_results": {"notes": ["The remaining notes are on the crystal's structure and ground state.", "Another structure of this formula, one from the Materials Project in space group Cmme, lies 20 meV per atom below the crystal.", "The electrons with a U may settle in several states, and this is the lowest that a search found in this cell."]}, "run_times": {"this_property": ["Our DFT code, r²SCAN+U single point with density of states (16 atoms, 5×5×5 k-mesh, 1,440-point k-mesh for the density of states, spin-polarised): 68 s on 16 vCPUs (AMD EPYC)."]}}